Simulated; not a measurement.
{"title": "First ligand exchange, on β-Si₃N₄(0001) with 6.0 NH₂ and 6.0 NH per nm²: ZrCp(NMe₂)₃ binds at N–H and loses Cp as CpH", "sort": "first ligand exchange", "process": "Steps of this sort occur in a precursor's half-cycle of atomic layer deposition. These molecules and this surface are one of many combinations that were calculated for comparison, and need not be a working process.", "equation": "N–H* + ZrCp(NMe₂)₃ → N–Zr(NMe₂)₃* + CpH", "notation": "A star marks what is bound to the surface. Cp is cyclopentadienyl and NMe₂ is dimethylamido.", "surface": "β-Si₃N₄(0001) with 6.0 NH₂ and 6.0 NH per nm²", "molecules": ["ZrCp(NMe₂)₃, (cyclopentadienyl)tris(dimethylamido)zirconium", "CpH, cyclopentadiene"], "series": [{"series": "on several surfaces: ZrCp(NMe₂)₃ binds at X–H and loses Cp as CpH", "what_changes": "the surface", "here": "β-Si₃N₄(0001) with 6.0 NH₂ and 6.0 NH per nm²"}, {"series": "on β-Si₃N₄(0001) with 6.0 NH₂ and 6.0 NH per nm²: M(C₅H₅)(NMe₂)₃ binds at N–H and loses Cp as CpH", "what_changes": "the central atom M", "here": "Zr"}, {"series": "on β-Si₃N₄(0001) with 6.0 NH₂ and 6.0 NH per nm²: ZrCp(NMe₂)₃ binds at N–H and loses L as HL", "what_changes": "which ligand L reacts", "here": "Cp"}], "method": {"slab": "The slab was cut from the bulk crystal, with five atomic planes. Its lowest layers are held at the bulk's places, and their cut bonds are capped with H. Its top was annealed with the learned potential PET-MAD-S 1.6, and r²SCAN+rVV10 then chose among several forms. The cell has r²SCAN+rVV10's own lattice constants. The crystal's own narrow channels run straight through the slab, to its held back. For this record DFT relaxed all but the 60 held atoms of the slab's 159 (Si₄₅N₆₉H₄₅), in a periodic cell of 13.16 by 13.16 Å at 120° (1.50 nm²) that is 30 Å high. Any DFT that went into making the slab beforehand, as for its lattice constants, was done in our DFT code, another plane-wave PAW code.", "dft": "Plane-wave PAW DFT in VASP 6.6.1, with a cutoff of 500 eV, the Γ point alone, Gaussian smearing of 0.01 eV and a dipole correction. Each gas is one molecule in a box, at the same cutoff. The PAW datasets are VASP's C_GW_new, H_GW, N_GW_new, Si and Zr_sv_GW, whose projectors are applied in real space on slabs. Structures were converged on r²SCAN+rVV10's own forces, to 0.03 eV/Å unless a doubt says otherwise, by our optimiser, in which a learned potential only chooses the next point. Each energy is then a single point from a fresh start, with its total moment held at a whole number. Where a closed shell on a slab had orbitals that polarise easily, or a narrow gap, a start with opposed moments was tried too, and a triplet if that won, if the gap was narrow or, in r²SCAN+rVV10, if one atom had filled and empty levels close together. A molecule with a small gap was tried at other total moments. Other methods began from r²SCAN+rVV10's moments, and on a slab kept an open shell's total. The lowest state is given, and that search can miss a lower one. The values in HSE06-D3(BJ), rev-vdW-DF2 and RPBE are such single points on r²SCAN+rVV10's structures, and not those methods' own minima or saddles. RPBE has no dispersion term, so can put a state that dispersion binds, as it does a large adsorbed molecule, far too high. Short launches in RPBE start each run, seed its spins, and print the charges of r²SCAN+rVV10's orbitals, which they then hold still. Their energies and forces, of which VASP can warn, aren't used.", "search": "Paths were searched with the potential PET-MAD (PET-MAD-S 1.6, learned from r²SCAN without spin), with D3(BJ) added. From 18 choices of reacting atoms it relaxed 210 poses with the bonds half made, tried to climb from 32 of them to saddles, and drove the bonds from 20 other starts, and found 41 paths, repeats included. The choices were of these sorts: at an NH₂ bonded to one Si, with that group's own hydrogen; at an NH bonded to two Si, with that group's own hydrogen; at an NH₂ bonded to one Si, with the proton of a neighbour, an NH bonded to two Si; at an NH bonded to two Si, with the proton of a neighbour, an NH₂ bonded to one Si; at an NH bonded to two Si, with that group's own hydrogen, from a start that also touches an NH₂ bonded to one Si; at an NH₂ bonded to one Si, with that group's own hydrogen, from a start that also touches an NH bonded to two Si; at an NH₂ bonded to one Si, with that group's own hydrogen, from a start that also touches an NH₂ bonded to one Si. A second learned potential made 182 further searches for saddles and relaxed 200 poses of the adsorbed gas. 10 of the lowest paths were then tried in DFT. The record gives one that runs downhill from the gas if there is one, and otherwise the lowest, preferring those without side reactions. Each saddle has a negative curvature in DFT, and was followed down on both sides. A lower path, or another reaction altogether, may exist. Any barrier between the gas and the path's start wasn't searched for in DFT.", "clusters": "A value “on a cluster” is the slab's in HSE06-D3(BJ), plus the named method's less HSE06-D3(BJ)'s on C11H32N6Si2Zr, which is cut from each structure around the reacting atoms, with H on its 5 cut bonds. A gas is its own cluster. Those runs are PySCF's, all-electron and scalar-relativistic (X2C), with density fitting and no counterpoise correction. The functionals are in x2c-TZVPPall with added diffuse functions, and the VV10 and rVV10 terms are evaluated on densities that were converged without them. Whatever the cluster leaves out, such as most of a molecule's binding by dispersion, stays the hybrid's. As a test of the cut, the change from r²SCAN+rVV10 to HSE06-D3(BJ) in the reaction energy differs by 0.15 eV between cluster and slab, or 30% of that value. In six other cases, ωB97M-V's values on a cluster lay a mean 0.07 eV (6%) from its values on the whole slab in our DFT code, mostly binding more, and 0.19 eV (25%) for one adsorption.", "zero_point_terms": "They are harmonic, from the vibrations of 19 atoms at and around the reacting bonds, with all the others held. Each is for r²SCAN+rVV10's own states, and needn't suit a method whose value is between others. None is given for a value whose free molecule isn't wholly among those atoms. DFT's are from central differences of 0.03 Å, which soften the turning of an X–H, so that a free H₂'s or HF's reads up to about 200i cm⁻¹. "}, "known_errors": ["This sort of step missed our check against measurements. Against 4 measured apparent activation energies, of silanes with silica's OH and of water with Al–CH₃, with zero-point terms added, r²SCAN+rVV10 was off by 0.27 eV on average (31% of their mean size), and too low in 2. On the same structures the error was 0.26 eV (30%) in HSE06-D3(BJ), 0.28 eV (33%) in rev-vdW-DF2, 0.48 eV (56%) in RPBE. Of 5 differences over 0.3 eV between those cases, r²SCAN+rVV10 had the right sign in 3, and was off by 0.45 eV (55%) on average. One reference was measured in supercritical CO₂, and one is our slope through two measured rates. No barrier of a metal precursor, or on a nitride, was checked. As a rough test of energies, one molecule's ligand exchanges in r²SCAN+rVV10 released this share of a whole cycle's measured heat, which includes the film's condensation: 72% for Al₂O₃. These checks, and any counts of repeated searches, are from calculations in our DFT code, another code. On our DFT code's structures for 81 cases, VASP's barriers and energies differed from that code's by a mean 0.016 eV in r²SCAN+rVV10 (1.4% of their mean size), by 0.009 eV or less in HSE06-D3(BJ) and RPBE (under 1%), and by 0.031 eV in rev-vdW-DF2 (3%). In the 38 quickest of 64 cases that were repeated whole, r²SCAN+rVV10's values differed by a median 0.013 eV (1%). But three of those searches ended with another path or site, and had values up to fourfold, or 1.5 eV, apart.", "In 97 random steps of this kind, searched with one potential, a second search with twice the tries found a path more than 0.1 eV lower, or one with no barrier, in 16, where barriers averaged 0.9 eV. Three slower ones hadn't ended, and neither search can find a mechanism that wasn't among its routes.", "In our DFT code, a finer k-mesh moved barriers and reaction energies by under 0.01 eV on average (under 1%), and by 0.17 eV at most.", "Energies are electronic ones, extrapolated to no smearing, with no zero-point, thermal or entropy terms and no spin–orbit coupling. They hold for this slab and coverage, and the slab's size wasn't varied for this case."], "doubts": ["Some of these results are doubtful; see the notes after them."], "reacting_bonds": {"site_and_mechanism": "at an NH₂ bonded to one Si, with that group's own hydrogen, from a start that also touches an NH₂ bonded to one Si (as the search began, since a pair that it drew together doesn't meet on the path)", "bonds_to_form": ["H147–C162", "Zr160–N143"], "bonds_to_break": ["N143–H147"], "pairs_that_the_search_drew_together": ["Zr160–N134"], "bonds_free_to_break_or_stay": ["Zr160–C161", "Zr160–C162", "Zr160–C163", "Zr160–C164", "Zr160–C165"]}, "outcome": "Two saddles were found on the path.", "values": [{"quantity": "barrier", "definition": "The energy of saddle 2 less that of the adsorbed complex. It's the path's largest rise from a minimum to a later saddle. The path itself starts 1.25 eV above the latter, and no barrier between those two was calculated.", "eV": {"r²SCAN+rVV10": 2.19, "HSE06-D3(BJ)": 2.18, "rev-vdW-DF2": 2.14, "RPBE": 2.75, "ωB97M-V on a cluster": null}, "agreement": "The slab's 3 methods with dispersion span 0.05 eV, or 2% of r²SCAN+rVV10's value.", "zero_point_term_to_add_eV": {"r²SCAN+rVV10": -0.19}}, {"quantity": "saddle's energy from the gas", "definition": "The energy of saddle 2 less that of the reactants apart. It's negative where the saddle lies below the gas's level.", "eV": {"r²SCAN+rVV10": 1.22, "HSE06-D3(BJ)": 1.19, "rev-vdW-DF2": 1.31, "RPBE": 3.28, "ωB97M-V on a cluster": 1.45}, "agreement": "The slab's 3 methods with dispersion agree on the sign, and span 0.12 eV, or 10% of r²SCAN+rVV10's value. RPBE, without dispersion, has the same sign as r²SCAN+rVV10."}, {"quantity": "reverse barrier", "definition": "The energy of saddle 2 less that of the path's end. It's the largest such rise on the way back from the path's end.", "eV": {"r²SCAN+rVV10": 0.89, "HSE06-D3(BJ)": 1.03, "rev-vdW-DF2": 0.9, "RPBE": 1.3, "ωB97M-V on a cluster": 1.24}, "agreement": "The slab's 3 methods with dispersion span 0.14 eV, or 16% of r²SCAN+rVV10's value.", "zero_point_term_to_add_eV": {"r²SCAN+rVV10": -0.11}}, {"quantity": "largest rise", "definition": "Each method's own largest rise from one state to a later one, between the reactants and the products, among the states that it calculated. In r²SCAN+rVV10 it's from the adsorbed complex to saddle 2.", "eV": {"r²SCAN+rVV10": 2.19, "HSE06-D3(BJ)": 2.18, "rev-vdW-DF2": 2.14, "RPBE": 3.28, "ωB97M-V on a cluster": null}, "agreement": "The slab's 3 methods with dispersion span 0.05 eV, or 2% of r²SCAN+rVV10's value.", "zero_point_term_to_add_eV": {"r²SCAN+rVV10": -0.19}}, {"quantity": "adsorption energy", "definition": "The energy of the adsorbed complex less that of the reactants apart. It's negative where the gas binds, before it reacts. Only places near the reacting sites were searched.", "eV": {"r²SCAN+rVV10": -0.97, "HSE06-D3(BJ)": -0.99, "rev-vdW-DF2": -0.83, "RPBE": 0.52, "ωB97M-V on a cluster": null}, "agreement": "The slab's 3 methods with dispersion agree on the sign, and span 0.16 eV, or 16% of r²SCAN+rVV10's value. RPBE, without dispersion, has the opposite sign to r²SCAN+rVV10."}, {"quantity": "reaction energy", "definition": "The energy of the products apart less that of the reactants apart. It's negative where the step releases energy. The surface after was relaxed from this path's end, and may not be in its lowest form.", "eV": {"r²SCAN+rVV10": 0.49, "HSE06-D3(BJ)": 0.32, "rev-vdW-DF2": 0.51, "RPBE": 1.25, "ωB97M-V on a cluster": 0.39}, "agreement": "The slab's 3 methods with dispersion agree on the sign, and span 0.19 eV, or 39% of r²SCAN+rVV10's value. RPBE, without dispersion, has the same sign as r²SCAN+rVV10."}, {"quantity": "reaction energy to the lowest product found", "definition": "The same equation's energy, to the lowest product of a separate search over sites and conformers, which a learned potential proposed and DFT relaxed. No path to that product was calculated. This case's series take this value. Its route or site, before it relaxed: at an NH₂ bonded to one Si, with that group's own hydrogen, from a start that also touches an NH bonded to two Si. In it N99 is bonded to H132, Si85 and Si72; N151 is bonded to H157, Si91 and Zr160; Zr160 is bonded to N190, N172, N181, N151 and N133.", "eV": {"r²SCAN+rVV10": 0.29, "HSE06-D3(BJ)": 0.15, "rev-vdW-DF2": 0.32, "RPBE": 1.19}, "agreement": "The slab's 3 methods with dispersion agree on the sign, and span 0.17 eV, or 59% of r²SCAN+rVV10's value. RPBE, without dispersion, has the same sign as r²SCAN+rVV10."}, {"quantity": "reaction energy before anything leaves", "definition": "The energy of the path's end less that of the reactants apart.", "eV": {"r²SCAN+rVV10": 0.33, "HSE06-D3(BJ)": 0.16, "rev-vdW-DF2": 0.4, "RPBE": 1.98, "ωB97M-V on a cluster": 0.21}, "agreement": "The slab's 3 methods with dispersion agree on the sign, and span 0.24 eV, or 73% of r²SCAN+rVV10's value. RPBE, without dispersion, has the same sign as r²SCAN+rVV10."}, {"quantity": "desorption energy of what leaves", "definition": "The energy of the products apart less that of the path's end. It includes the surface's relaxation afterwards, and no barrier to it was searched for.", "eV": {"r²SCAN+rVV10": 0.16, "HSE06-D3(BJ)": 0.15, "rev-vdW-DF2": 0.11, "RPBE": -0.73, "ωB97M-V on a cluster": 0.17}, "agreement": "The slab's 3 methods with dispersion agree on the sign, and span 0.05 eV, or 31% of r²SCAN+rVV10's value. RPBE, without dispersion, has the opposite sign to r²SCAN+rVV10.", "zero_point_term_to_add_eV": {"r²SCAN+rVV10": 0.0}}], "rate_constants": {"about": "log₁₀ of rates in s⁻¹ over one saddle at one site, by harmonic transition-state theory. Each takes its method's energies, and r²SCAN+rVV10's quantum vibrations of the atoms that the zero-point terms cover, with those under 50 cm⁻¹ raised to that. The spread is that of the methods with dispersion. It isn't the whole error, since tunnelling, other paths, anharmonic motion and the other atoms' entropy are left out. None is given where a barrier is too low for the theory, or from a molecule that the method binds by under 3kT. They haven't been checked against measurements, and aren't rates of growth or etching.", "tables": [{"of": "From the adsorbed complex over saddle 2. The molecule can desorb instead, so this doesn't rank gases by how readily they react.", "rates": [{"celsius": 100, "log10_per_second": {"r²SCAN+rVV10": -14.3, "HSE06-D3(BJ)": -14.2, "rev-vdW-DF2": -13.6, "RPBE": null}, "spread_in_decades": 0.7}, {"celsius": 200, "log10_per_second": {"r²SCAN+rVV10": -8.6, "HSE06-D3(BJ)": -8.5, "rev-vdW-DF2": -8.0, "RPBE": null}, "spread_in_decades": 0.6}, {"celsius": 300, "log10_per_second": {"r²SCAN+rVV10": -4.8, "HSE06-D3(BJ)": -4.7, "rev-vdW-DF2": -4.3, "RPBE": null}, "spread_in_decades": 0.5}, {"celsius": 400, "log10_per_second": {"r²SCAN+rVV10": -2.1, "HSE06-D3(BJ)": -2.1, "rev-vdW-DF2": -1.7, "RPBE": null}, "spread_in_decades": 0.4}]}, {"of": "Backwards from the path's end over saddle 2. The molecule can desorb instead, so this doesn't rank gases by how readily they react.", "rates": [{"celsius": 100, "log10_per_second": {"r²SCAN+rVV10": 1.1, "HSE06-D3(BJ)": -0.7, "rev-vdW-DF2": 1.0, "RPBE": null, "ωB97M-V on a cluster": -3.6}, "spread_in_decades": 4.7}, {"celsius": 200, "log10_per_second": {"r²SCAN+rVV10": 3.4, "HSE06-D3(BJ)": 1.9, "rev-vdW-DF2": null, "RPBE": null, "ωB97M-V on a cluster": -0.3}}, {"celsius": 300, "log10_per_second": {"r²SCAN+rVV10": 4.8, "HSE06-D3(BJ)": 3.6, "rev-vdW-DF2": null, "RPBE": null, "ωB97M-V on a cluster": 1.8}}]}]}, "notes": ["Where two minima follow each other on the path, the saddle between them wasn't located. They can differ in conformation or in bonding.", "ωB97M-V on a cluster gave no energy for the adsorbed complex. That calculation wasn't run.", "HSE06-D3(BJ)'s exact exchange is on VASP's coarser grid (PRECFOCK = Fast). "], "states": {"about": "All of these are r²SCAN+rVV10's, unless a key names another method. An atom's number is its place in the cell, and a bonded neighbour is any atom within about 1.3 times the sum of the covalent radii, which at a saddle can be a mere contact. Energies count from the surface before the step, with any arriving gas far away. An imaginary wavenumber is from DFT's curvature along a direction that the optimiser's model gave, so its size is roughly a lower limit. Stiff vibrations are the harmonic ones above 1300 cm⁻¹, of the atoms around the reacting bonds alone. A slab's gap and edges are those of the whole thin slab at its k-points, surface states and underside included, so they aren't the material's own. Where a molecule has no bound empty level, its LUMO is a state of its box. The dipole is the whole cell's, and is positive where its positive end is on top. Bader's charges are from VASP's smooth valence density, in basins that critic2 found, and in tests lay up to 0.23 e from those of our DFT code (about 6% of Si's, and 10% of H's). Bader's charges are left out where their basins were doubtful, and on a slab with covalent bonds between like atoms, where their signs can mislead. Hirshfeld's are on another scale, and are usually several times smaller. ", "in_order": [{"state": "the surface before the step", "is": "a minimum", "lengths_Å": {"N143–H147": 1.01}, "stiff_vibrations_per_cm": [1524, 1529, 3502, 3503, 3602, 3603], "bonded_neighbours_Å": {"N134": "H140 1.01, H137 1.01, Si86 1.73", "N143": "H149 1.01, H147 1.01, Si89 1.73", "H147": "N143 1.01"}, "bader_charges_e": {"N134": -1.65, "N143": -1.67, "H147": 0.43}, "hirshfeld_charges_e": {"N134": -0.29, "N143": -0.29, "H147": 0.1}, "gap_eV": {"r²SCAN+rVV10": 3.7, "HSE06-D3(BJ)": 4.14}, "band_edges_from_the_vacuum_eV": {"r²SCAN+rVV10": {"highest_filled": -4.24, "lowest_empty": -0.54}, "HSE06-D3(BJ)": {"highest_filled": -4.86, "lowest_empty": -0.73}}, "dipole_e_Å": 0.76}, {"state": "the arriving gas", "is": "a molecule of ZrC₁₁H₂₃N₃", "lengths_Å": {"Zr160–C161": 2.59, "Zr160–C162": 2.59, "Zr160–C163": 2.57, "Zr160–C164": 2.54, "Zr160–C165": 2.56}, "bonded_neighbours_Å": {"Zr160": "N172 2.06, N190 2.06, N181 2.07, C164 2.54, C165 2.56, C163 2.57, C162 2.59, C161 2.59", "C161": "H166 1.08, C165 1.41, C162 1.42, Zr160 2.59", "C162": "H167 1.08, C163 1.41, C161 1.42, Zr160 2.59", "C163": "H168 1.08, C162 1.41, C164 1.42, Zr160 2.57", "C164": "H169 1.08, C163 1.42, C165 1.42, Zr160 2.54", "C165": "H170 1.08, C161 1.41, C164 1.42, Zr160 2.56"}, "hirshfeld_charges_e": {"C161": -0.09, "C162": -0.1, "C163": -0.09, "C164": -0.1, "C165": -0.1}, "homo_lumo_gap_eV": {"r²SCAN+rVV10": 3.53, "HSE06-D3(BJ)": 4.4}}, {"state": "the adsorbed complex", "is": "a minimum off the path, the lowest that was found with the gas whole, which may lie at another site", "energy_eV": -0.97, "lengths_Å": {"Zr160–C161": 2.58, "Zr160–C162": 2.59, "Zr160–C163": 2.59, "Zr160–C164": 2.58, "Zr160–C165": 2.58, "N172–H137": 2.28, "N190–H155": 2.29}, "bonded_neighbours_Å": {"H137": "N134 1.02", "H155": "N152 1.02", "Zr160": "N190 2.07, N181 2.07, N172 2.07, C165 2.58, C164 2.58, C161 2.58, C162 2.59, C163 2.59", "C161": "H166 1.08, C165 1.41, C162 1.42, Zr160 2.58", "C162": "H167 1.08, C163 1.41, C161 1.42, Zr160 2.59", "C163": "H168 1.08, C162 1.41, C164 1.42, Zr160 2.59", "C164": "H169 1.08, C163 1.42, C165 1.42, Zr160 2.58", "C165": "H170 1.08, C161 1.41, C164 1.42, Zr160 2.58", "N172": "C171 1.45, C173 1.45, Zr160 2.07", "N190": "C191 1.45, C189 1.45, Zr160 2.07"}, "hirshfeld_charges_e": {"H137": 0.08, "H155": 0.08, "C161": -0.1, "C162": -0.1, "C163": -0.09, "C164": -0.1, "C165": -0.1, "N172": -0.25, "N190": -0.25}, "gap_eV": {"r²SCAN+rVV10": 3.13, "HSE06-D3(BJ)": 3.81}, "dipole_e_Å": 0.79}, {"state": "the path's start", "is": "a minimum", "energy_eV": 0.28, "lengths_Å": {"H147–C162": 2.3, "Zr160–N143": 2.79, "N143–H147": 1.02, "Zr160–N134": 5.29, "Zr160–C161": 2.58, "Zr160–C162": 2.62, "Zr160–C163": 2.77, "Zr160–C164": 2.83, "Zr160–C165": 2.74}}, {"state": "saddle 1", "is": "a saddle", "energy_eV": 0.31, "lengths_Å": {"H147–C162": 2.3, "Zr160–N143": 2.6, "N143–H147": 1.02, "Zr160–N134": 5.14, "Zr160–C161": 2.56, "Zr160–C162": 2.7, "Zr160–C163": 3.09, "Zr160–C164": 3.18, "Zr160–C165": 2.88}, "angles_deg": {"N143–H147–C162": 124, "Zr160–C162–H147": 69, "H147–N143–Zr160": 93, "C161–Zr160–N143": 75, "C162–Zr160–N143": 69, "C163–Zr160–N143": 94, "C164–Zr160–N143": 113, "C165–Zr160–N143": 105}, "bonded_neighbours_Å": {"N134": "H140 1.01, H137 1.01, Si86 1.72", "N143": "H147 1.02, H149 1.03, Si89 1.78, Zr160 2.60", "H147": "N143 1.02", "Zr160": "N181 2.04, N172 2.07, N190 2.11, N143 2.60, C161 2.56, C162 2.70, C165 2.88, C180 2.89", "C161": "H166 1.08, C165 1.41, C162 1.43, Zr160 2.56", "C162": "H167 1.08, C163 1.41, C161 1.43, Zr160 2.70", "C163": "H168 1.08, C164 1.41, C162 1.41", "C164": "H169 1.08, C165 1.40, C163 1.41", "C165": "H170 1.08, C164 1.40, C161 1.41, Zr160 2.88"}, "hirshfeld_charges_e": {"N134": -0.29, "N143": -0.28, "H147": 0.08, "C161": -0.14, "C162": -0.12, "C163": -0.09, "C164": -0.09, "C165": -0.09}, "gap_eV": {"r²SCAN+rVV10": 3.13, "HSE06-D3(BJ)": 3.88}, "dipole_e_Å": 0.17}, {"state": "intermediate 1", "is": "a minimum", "energy_eV": 0.16, "lengths_Å": {"H147–C162": 2.37, "Zr160–N143": 2.4, "N143–H147": 1.02, "Zr160–N134": 4.67, "Zr160–C161": 2.55, "Zr160–C162": 3.03, "Zr160–C163": 3.79, "Zr160–C164": 3.87, "Zr160–C165": 3.2}}, {"state": "intermediate 2", "is": "a minimum", "energy_eV": 0.19, "lengths_Å": {"H147–C162": 2.35, "Zr160–N143": 2.37, "N143–H147": 1.02, "Zr160–N134": 4.68, "Zr160–C161": 2.57, "Zr160–C162": 3.06, "Zr160–C163": 3.81, "Zr160–C164": 3.87, "Zr160–C165": 3.18}}, {"state": "saddle 2", "is": "a saddle", "energy_eV": 1.22, "lengths_Å": {"H147–C162": 1.37, "Zr160–N143": 2.24, "N143–H147": 1.4, "Zr160–N134": 4.05, "Zr160–C161": 2.91, "Zr160–C162": 3.26, "Zr160–C163": 3.86, "Zr160–C164": 3.87, "Zr160–C165": 3.29}, "angles_deg": {"N143–H147–C162": 167, "Zr160–C162–H147": 46, "H147–N143–Zr160": 83, "C161–Zr160–N143": 74, "C162–Zr160–N143": 57, "C163–Zr160–N143": 73, "C164–Zr160–N143": 92, "C165–Zr160–N143": 96}, "imaginary_wavenumber_per_cm": 1305, "bonded_neighbours_Å": {"N134": "H137 1.01, H140 1.01, Si86 1.72", "N143": "H149 1.03, Si89 1.76, Zr160 2.24", "H147": "C162 1.37", "Zr160": "N181 2.02, N172 2.07, N190 2.09, N143 2.24", "C161": "H166 1.08, C165 1.38, C162 1.46", "C162": "H167 1.09, H147 1.37, C163 1.45, C161 1.46", "C163": "H168 1.08, C164 1.38, C162 1.45", "C164": "H169 1.08, C163 1.38, C165 1.43", "C165": "H170 1.08, C161 1.38, C164 1.43"}, "bader_charges_e": {"N134": -1.67, "N143": -1.74, "H147": 0.32, "Zr160": 2.35, "C161": -0.13, "C162": -0.23, "C163": -0.08, "C164": 0.03, "C165": -0.15}, "hirshfeld_charges_e": {"N134": -0.28, "N143": -0.35, "H147": 0.04, "C161": -0.1, "C162": -0.11, "C163": -0.07, "C164": -0.08, "C165": -0.07}, "gap_eV": {"r²SCAN+rVV10": 3.25, "HSE06-D3(BJ)": 4.12}, "dipole_e_Å": 0.46}, {"state": "the path's end", "is": "a minimum", "energy_eV": 0.33, "lengths_Å": {"H147–C162": 1.1, "Zr160–N143": 2.11, "N143–H147": 3.49, "Zr160–N134": 4.52, "Zr160–C161": 3.2, "Zr160–C162": 3.84, "Zr160–C163": 4.47, "Zr160–C164": 4.35, "Zr160–C165": 3.59}, "bonded_neighbours_Å": {"N134": "H137 1.01, H140 1.01, Si86 1.73", "N143": "H149 1.03, Si89 1.73, Zr160 2.11", "H147": "C162 1.10", "Zr160": "N181 2.06, N172 2.06, N190 2.09, N143 2.11", "C161": "H166 1.08, C165 1.35, C162 1.49", "C162": "H147 1.10, H167 1.10, C163 1.49, C161 1.49", "C163": "H168 1.08, C164 1.35, C162 1.49", "C164": "H169 1.08, C163 1.35, C165 1.46", "C165": "H170 1.08, C161 1.35, C164 1.46"}, "hirshfeld_charges_e": {"N134": -0.29, "N143": -0.43, "H147": 0.05, "C161": -0.06, "C162": -0.07, "C163": -0.04, "C164": -0.05, "C165": -0.05}, "gap_eV": {"r²SCAN+rVV10": 2.82, "HSE06-D3(BJ)": 3.82}, "dipole_e_Å": 0.65}, {"state": "the surface after the step", "is": "a minimum", "lengths_Å": {"Zr160–N143": 2.07, "Zr160–N134": 4.02}, "stiff_vibrations_per_cm": [1532, 3420, 3503, 3600], "bonded_neighbours_Å": {"N134": "H140 1.01, H137 1.01, Si86 1.72", "N143": "H149 1.02, Si89 1.70, Zr160 2.07", "Zr160": "N181 2.06, N190 2.07, N143 2.07, N172 2.08, C171 2.76"}, "bader_charges_e": {"N134": -1.67, "N143": -1.82, "Zr160": 2.35}, "hirshfeld_charges_e": {"N134": -0.29, "N143": -0.42}, "gap_eV": {"r²SCAN+rVV10": 3.61, "HSE06-D3(BJ)": 4.12}, "band_edges_from_the_vacuum_eV": {"r²SCAN+rVV10": {"highest_filled": -4.35, "lowest_empty": -0.74}, "HSE06-D3(BJ)": {"highest_filled": -4.96, "lowest_empty": -0.84}}, "dipole_e_Å": 0.66}, {"state": "the leaving gas", "is": "a molecule of C₅H₆", "lengths_Å": {"H147–C162": 1.1}, "bonded_neighbours_Å": {"H147": "C162 1.10", "C161": "H166 1.08, C165 1.35, C162 1.50", "C162": "H147 1.10, H167 1.10, C161 1.50, C163 1.50", "C163": "H168 1.08, C164 1.35, C162 1.50", "C164": "H169 1.08, C163 1.35, C165 1.46", "C165": "H170 1.08, C161 1.35, C164 1.46"}, "hirshfeld_charges_e": {"H147": 0.06, "C161": -0.05, "C162": -0.07, "C163": -0.05, "C164": -0.06, "C165": -0.06}, "homo_lumo_gap_eV": {"r²SCAN+rVV10": 4.14, "HSE06-D3(BJ)": 4.99}}]}, "structures": {"about": "Positions in Å of the reacting groups and the atoms that hold them, with the vacuum along +z. The slab is periodic in its plane, so two bonded atoms may be printed a cell apart. The minima and saddles are r²SCAN+rVV10's.", "the path's start": "Si86 1.52 9.80 13.02; Si89 3.89 11.59 13.05; N134 2.00 8.92 14.41; H137 1.93 9.40 15.30; H140 1.68 7.96 14.48; N143 4.43 12.40 14.53; H147 4.05 13.34 14.47; H149 5.44 12.54 14.41; Zr160 4.53 12.54 17.32; C161 2.88 14.35 16.49; C162 4.18 14.87 16.18; C163 4.77 15.30 17.38; C164 3.86 15.06 18.43; C165 2.69 14.50 17.88; H166 2.15 13.97 15.79; H167 4.61 15.03 15.20; H168 5.76 15.71 17.49; H169 4.03 15.25 19.48; H170 1.82 14.20 18.44; C171 3.55 10.82 19.60; N172 3.08 11.64 18.50; C173 1.65 11.62 18.42; H174 3.15 11.18 20.56; H175 3.25 9.77 19.50; H176 4.64 10.85 19.68; H177 1.16 12.03 19.31; H178 1.28 10.58 18.31; H179 1.29 12.18 17.55; C180 7.40 13.06 17.74; N181 6.19 12.88 18.50; C182 6.28 13.42 19.83; H183 7.68 14.13 17.64; H184 8.26 12.54 18.19; H185 7.28 12.64 16.73; H186 7.09 12.94 20.40; H187 6.48 14.50 19.83; H188 5.35 13.25 20.38; C189 4.31 9.74 16.43; N190 5.34 10.62 16.92; C191 6.29 9.87 17.71; H192 3.72 9.28 17.25; H193 4.69 8.92 15.81; H194 3.61 10.31 15.80; H195 5.81 9.31 18.53; H196 6.83 9.12 17.11; H197 7.03 10.53 18.17", "saddle 1": "Si86 1.51 9.80 13.02; Si89 3.88 11.59 13.04; N134 1.99 8.92 14.42; H137 1.87 9.41 15.30; H140 1.68 7.96 14.48; N143 4.42 12.41 14.53; H147 4.02 13.34 14.43; H149 5.43 12.58 14.37; Zr160 4.47 12.53 17.12; C161 2.87 14.39 16.42; C162 4.12 14.98 16.05; C163 4.65 15.61 17.19; C164 3.76 15.41 18.26; C165 2.67 14.67 17.79; H166 2.14 13.93 15.76; H167 4.54 15.08 15.06; H168 5.60 16.13 17.24; H169 3.92 15.73 19.29; H170 1.82 14.36 18.39; C171 3.36 10.84 19.39; N172 2.97 11.68 18.28; C173 1.54 11.79 18.21; H174 3.04 11.27 20.35; H175 2.90 9.83 19.33; H176 4.44 10.71 19.42; H177 1.10 12.22 19.12; H178 1.07 10.79 18.08; H179 1.22 12.41 17.37; C180 7.18 13.46 17.50; N181 6.05 13.06 18.30; C182 6.17 13.39 19.69; H183 7.41 14.54 17.61; H184 8.09 12.90 17.74; H185 6.97 13.29 16.43; H186 7.04 12.90 20.16; H187 6.28 14.48 19.84; H188 5.28 13.07 20.24; C189 4.39 9.63 16.46; N190 5.35 10.62 16.91; C191 6.40 10.01 17.69; H192 3.84 9.18 17.31; H193 4.85 8.79 15.90; H194 3.66 10.09 15.80; H195 5.99 9.41 18.53; H196 7.02 9.32 17.10; H197 7.05 10.77 18.12", "saddle 2": "Si86 1.54 9.81 13.03; Si89 3.92 11.58 13.08; N134 2.05 8.94 14.43; H137 1.90 9.42 15.31; H140 1.76 7.97 14.48; N143 4.59 12.19 14.59; H147 4.43 13.45 15.19; H149 5.60 12.26 14.39; Zr160 4.31 11.44 16.68; C161 2.84 13.95 16.51; C162 3.99 14.57 15.85; C163 4.69 15.27 16.91; C164 4.06 15.03 18.11; C165 2.93 14.18 17.87; H166 2.07 13.40 15.99; H167 3.88 15.12 14.91; H168 5.55 15.90 16.76; H169 4.38 15.38 19.08; H170 2.27 13.78 18.62; C171 2.62 10.09 18.81; N172 2.55 10.75 17.52; C173 1.18 10.97 17.12; H174 2.19 10.71 19.62; H175 2.08 9.13 18.81; H176 3.66 9.88 19.08; H177 0.69 11.77 17.69; H178 0.57 10.06 17.25; H179 1.14 11.23 16.06; C180 6.83 12.87 17.37; N181 5.64 12.30 17.94; C182 5.65 12.30 19.38; H183 6.94 13.93 17.66; H184 7.74 12.33 17.68; H185 6.79 12.85 16.27; H186 6.49 11.70 19.78; H187 5.77 13.33 19.77; H188 4.72 11.90 19.78; C189 4.53 8.32 16.71; N190 5.23 9.58 16.91; C191 6.45 9.33 17.66; H192 4.30 7.84 17.68; H193 5.15 7.61 16.14; H194 3.60 8.46 16.16; H195 6.23 9.01 18.69; H196 7.04 8.51 17.21; H197 7.08 10.21 17.70", "the path's end": "Si86 1.55 9.81 13.03; Si89 3.92 11.60 13.09; N134 2.09 8.95 14.42; H137 2.02 9.46 15.29; H140 1.79 7.99 14.53; N143 4.48 12.36 14.55; H147 4.93 15.41 16.18; H149 5.39 12.77 14.29; Zr160 4.64 11.97 16.62; C161 3.01 14.71 16.93; C162 4.06 15.76 16.76; C163 4.39 16.15 18.16; C164 3.62 15.45 19.01; C165 2.76 14.55 18.25; H166 2.51 14.21 16.11; H167 3.68 16.60 16.17; H168 5.13 16.90 18.42; H169 3.62 15.52 20.09; H170 2.04 13.87 18.69; C171 2.88 10.80 18.98; N172 2.98 11.29 17.63; C173 1.70 11.37 16.97; H174 2.32 11.50 19.64; H175 2.35 9.83 19.02; H176 3.87 10.65 19.41; H177 1.04 12.16 17.38; H178 1.14 10.42 17.04; H179 1.85 11.57 15.90; C180 6.99 14.04 17.10; N181 5.96 13.18 17.63; C182 6.09 13.00 19.06; H183 6.95 15.04 17.56; H184 8.00 13.64 17.30; H185 6.88 14.17 16.02; H186 7.06 12.54 19.33; H187 6.02 13.97 19.59; H188 5.30 12.36 19.45; C189 5.10 8.93 17.22; N190 5.72 10.23 17.03; C191 7.10 10.19 17.44; H192 5.16 8.61 18.27; H193 5.59 8.14 16.62; H194 4.05 8.95 16.92; H195 7.20 9.92 18.51; H196 7.69 9.44 16.88; H197 7.59 11.16 17.29"}, "notes_on_the_results": {"doubts": ["The path's start lies 1.25 eV above the adsorbed complex. No path up to it was converged, so a higher saddle may lie there. Or a much easier way may start from that complex."]}, "run_times": ["search for the step's paths with the learned potential PET-MAD and D3(BJ) (197 atoms): 9,648 s on 16 vCPUs (Intel Xeon).", "first guesses at the step's saddles with the learned potential PET-MAD and D3(BJ) (197 atoms): 1,098 s on 16 vCPUs (AMD EPYC).", "searches for saddles and their ends with a learned potential, and not DFT, 3 runs (197 atoms): 27 to 485 s each on one shared H100.", "relaxations with a learned potential, and not DFT, 2 runs (186 to 197 atoms): 30 to 38 s each on one shared H100.", "checks of the proposed structures with the learned potential PET-MAD and D3(BJ), 2 runs (197 atoms): 88 to 499 s each on 8 vCPUs (AMD EPYC).", "search for the lowest product with the learned potential PET-MAD and D3(BJ) (197 atoms): 943 s on 16 vCPUs (Intel Xeon).", "single points of a molecule or a capped cluster in HSE06-D3(BJ), ωB97M-V, r²SCAN+rVV10, in a triple-zeta basis, in PySCF, 2 runs (11 to 14 atoms): 35 to 72 s each on 8 vCPUs (AMD EPYC).", "single points of a molecule or a capped cluster in HSE06-D3(BJ), ωB97M-V, r²SCAN+rVV10, in a triple-zeta basis, in PySCF, 2 runs (38 to 41 atoms): 483 to 511 s each on 16 vCPUs (AMD EPYC).", "single points of a molecule or a capped cluster in HSE06-D3(BJ), ωB97M-V, r²SCAN+rVV10, in a triple-zeta basis, in PySCF, 3 runs (52 atoms): 626 to 759 s each on 32 vCPUs (AMD EPYC, Intel Xeon)."]}